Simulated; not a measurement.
{"material": "amorphous SiO₂/largely crystalline HfO₂ with an oxide layer of 50% Cs and 50% Sc", "family": "dipole layers between amorphous silica and largely crystalline hafnia", "design": {"dopant": "Cs", "codopant": "Sc", "share": 50}, "added_cations_1e14_per_cm2": {"Cs": 3.63, "Sc": 3.63}, "method": "Learned potentials made this structure. NEP89 quenched the two films, and PET-MAD relaxed them, and then, with every mass set to 25 u, melted the middle of the stack at 5000 K, held it at 3200 K for 4.5 ps, cooled it to 1400 K in 9 ps and then to 100 K, and relaxed it. r²SCAN at 500 eV (PAW, Γ point, dipole correction) then relaxed it for up to 12 steps, towards 0.12 eV/Å. Atoms tagged 0 stayed where the potentials put them, and those tagged 2 moved as one body. The undoped stacks' and crystalline oxides' values were calculated beforehand in the DFT code, with the same PAW files. A threshold shift is the vacuum step of a blank, which is the same stack with a layer of HfO₂, less this stack's.", "check_against_measurements": "This method missed its check: for six elements, differences between mean shifts were 0.32 V off, where 0.25 was allowed and predicting no change gives 0.44. That supports a large change's direction, and not its size. The other quantities are unchecked. No measured shift was compared for Cs. Measured with Sc alone, in other stacks: −0.05 V for a whole film of its oxide, with fixed charge taken out (Adachi et al., ECS Transactions 11(4), 157, 2007).", "limits": "There is no silicon channel, gate metal or fixed charge, and the layer was put at the interface by hand. The potentials have no explicit long-range electrostatics. PET-MAD's energies favour large dipoles more than r²SCAN's do, so it probably exaggerates differences between layers. The slab's free faces can set its gap. The melt's height is fixed by an assumed volume for each oxide, which the added thickness mostly repeats.", "note": "This is one small glass. Its step scatters from glass to glass by 0.6 to 1.2 V, depending on the layer, so only the mean of many is a prediction. A state's shares are as the DFT code divides it among the atoms, and another division would give other shares.", "zero_of_the_shifts": "The blank only adds HfO₂ to HfO₂, which should shift nothing, yet its vacuum step lies 0.26 ± 0.05 V from that of the stack with no layer, for an unknown cause. So the zero of these shifts is unsure by about that much, and those from the blank were mostly more negative than the measured ones.", "threshold_shift_of_all_cells_V": {"mean": -1.004, "standard_error": 0.094, "cells": 127, "mean_from_the_stack_with_no_layer": -0.738}, "r2SCAN": {"vacuum_step_hafnia_less_silica_eV": 0.227, "slab_gap_eV": 3.876, "highest_filled_state_shares": {"O": 0.93, "Si": 0.0, "Hf": 0.03, "Cs": 0.02, "Sc": 0.02}, "lowest_empty_state_shares": {"O": 0.67, "Si": 0.24, "Hf": 0.01, "Cs": 0.04, "Sc": 0.05}, "threshold_shift_V": -1.195, "largest_force_left_eV_per_angstrom": 0.071, "dopants": {"Cs": {"effective_coordination_number": 5.33, "oxygen_bond_angstrom": 3.106, "share_of_its_oxygens_on_Si": 0.37, "share_of_its_oxygens_on_Hf": 0.53}, "Sc": {"effective_coordination_number": 4.78, "oxygen_bond_angstrom": 2.06, "share_of_its_oxygens_on_Si": 0.21, "share_of_its_oxygens_on_Hf": 0.64}}, "Si_O_Si_bridges": 46, "oxygens_on_one_Si": 4, "O_O_bonds": 0}, "structure_from_the_learned_potentials": {"cell_angstrom": [10.5, 10.5, 30.0], "elements": "O O O Si O O Si O O Si Si Si O O Si Si O Si O Si O Si Si Si O O Si O Si O O O Si Si O O Si O O Si O O Si O O O O O O O O O O Si O Si Si O O Si O O O O O O O O Si O O O O Hf Hf O O O O O O O O Hf Hf O O Hf O O O Hf O O O O Hf Hf O O O O Hf O Hf O O O Hf O Hf Hf O O O O O Hf Hf Hf O O O Hf Hf O O Hf O Hf O O O Hf O Hf O O O O Hf O Hf O Cs Sc Sc O Sc Cs O O O O O Cs O Cs Sc O", "tags": "0110111100111100010000100000110111010111101111010000110011100111100010102121122122212112121111111122221112222122121112211221221112222211211222111111111111111111", "positions_angstrom": [[9.99, 1.163, 5.547], [6.592, 1.457, 11.034], [4.077, 8.608, 13.07], [6.334, 0.602, 7.336], [10.074, 8.328, 9.519], [7.668, 5.36, 12.905], [10.088, 4.322, 10.699], [0.315, 9.316, 11.639], [8.33, 4.993, 8.039], [7.31, 4.896, 9.303], [10.422, 1.724, 9.43], [4.087, 8.512, 9.895], [8.191, 9.737, 10.926], [0.328, 2.9, 10.454], [10.016, 8.405, 7.927], [2.273, 7.023, 7.157], [2.165, 5.665, 6.259], [7.473, 6.522, 11.843], [5.89, 4.426, 8.623], [10.462, 2.546, 6.336], [2.137, 4.033, 8.328], [7.879, 7.685, 6.113], [3.612, 4.388, 12.183], [8.198, 4.75, 6.422], [9.816, 9.944, 7.426], [5.176, 10.099, 6.784], [4.969, 8.501, 7.006], [7.59, 0.715, 6.318], [5.872, 2.004, 12.416], [6.954, 6.118, 10.314], [8.616, 7.689, 7.551], [4.796, 3.242, 12.149], [0.883, 4.62, 13.572], [9.44, 8.693, 10.958], [2.608, 6.528, 8.682], [8.496, 4.178, 10.308], [9.007, 10.452, 6.101], [2.324, 3.89, 13.047], [3.075, 4.732, 10.688], [7.594, 0.529, 10.133], [2.582, 10.499, 11.939], [3.49, 7.952, 6.562], [4.678, 7.222, 12.361], [8.856, 7.398, 11.713], [8.891, 1.39, 9.759], [4.943, 0.73, 12.953], [8.546, 9.016, 5.35], [10.229, 4.601, 12.291], [6.987, 0.029, 8.702], [0.841, 7.789, 7.206], [8.214, 6.169, 5.58], [1.482, 3.083, 5.975], [4.134, 7.215, 10.844], [4.135, 10.042, 12.226], [6.249, 7.796, 6.268], [5.566, 3.624, 7.224], [2.108, 5.179, 9.47], [6.27, 7.457, 12.429], [0.962, 0.534, 9.765], [2.477, 4.132, 6.743], [10.492, 2.224, 7.918], [6.995, 2.385, 13.518], [4.797, 9.711, 10.774], [2.517, 8.999, 9.8], [4.216, 5.758, 12.915], [5.664, 2.043, 7.537], [4.088, 3.887, 6.596], [4.992, 8.235, 8.595], [1.578, 9.934, 10.762], [6.736, 4.058, 6.176], [0.551, 5.403, 9.937], [9.41, 3.754, 5.992], [3.502, 0.364, 22.636], [8.83, 0.184, 20.531], [2.09, 5.621, 23.121], [5.081, 4.135, 18.768], [2.345, 9.106, 20.959], [8.711, 2.123, 24.601], [8.712, 9.118, 24.602], [2.312, 5.62, 20.954], [0.975, 0.372, 22.836], [6.226, 3.873, 22.836], [0.653, 9.122, 24.648], [6.236, 5.725, 19.386], [10.006, 0.371, 24.228], [2.375, 3.9, 18.921], [2.291, 7.351, 18.952], [2.091, 9.121, 23.122], [4.83, 5.68, 20.814], [8.712, 5.623, 24.604], [0.039, 3.551, 14.46], [8.774, 3.952, 20.526], [7.885, 2.068, 20.841], [10.31, 3.43, 19.397], [7.52, 5.643, 21.028], [2.576, 0.379, 18.943], [3.632, 7.409, 20.484], [6.246, 2.353, 18.659], [8.754, 7.366, 22.644], [3.461, 9.119, 24.594], [8.754, 0.367, 22.645], [0.652, 2.122, 24.649], [1.008, 9.093, 19.256], [4.85, 9.109, 20.742], [0.96, 5.628, 19.205], [6.227, 0.374, 22.836], [3.501, 3.868, 22.638], [0.973, 3.871, 22.833], [4.754, 7.371, 24.223], [10.336, 7.382, 18.984], [7.342, 9.122, 23.129], [2.089, 2.122, 23.121], [7.504, 9.069, 21.027], [5.9, 2.122, 24.65], [5.538, 0.354, 19.01], [7.621, 4.217, 18.896], [8.596, 0.395, 15.646], [4.754, 0.37, 24.222], [10.006, 3.871, 24.227], [1.354, 2.068, 19.042], [2.35, 2.146, 20.955], [0.976, 7.371, 22.835], [6.227, 7.373, 22.838], [3.715, 3.93, 20.462], [4.754, 3.871, 24.222], [5.901, 5.621, 24.65], [8.13, 2.014, 17.742], [6.334, 9.019, 19.334], [7.581, 7.291, 18.994], [7.341, 2.122, 23.128], [3.459, 2.12, 24.592], [3.461, 5.623, 24.593], [0.654, 5.62, 24.648], [10.006, 7.37, 24.227], [10.038, 5.598, 20.696], [8.98, 7.348, 20.488], [3.503, 7.367, 22.637], [8.113, 10.015, 18.763], [0.467, 9.515, 17.382], [8.751, 3.87, 22.645], [7.341, 5.622, 23.13], [5.901, 9.124, 24.649], [3.888, 0.435, 20.467], [10.077, 9.058, 20.8], [2.595, 7.701, 15.96], [9.481, 0.393, 17.396], [7.31, 1.883, 15.789], [0.468, 2.032, 17.184], [8.561, 3.847, 13.746], [0.769, 0.719, 14.353], [8.203, 3.721, 15.65], [5.642, 2.138, 16.827], [10.469, 0.664, 19.529], [5.073, 7.402, 18.858], [0.274, 5.157, 17.398], [3.324, 3.713, 16.137], [1.157, 6.034, 14.174], [9.129, 7.296, 16.066], [9.627, 3.566, 17.189], [4.899, 2.248, 20.461]]}, "structure_after_r2SCAN": {"cell_angstrom": [10.5, 10.5, 30.0], "elements": "O O O Si O O Si O O Si Si Si O O Si Si O Si O Si O Si Si Si O O Si O Si O O O Si Si O O Si O O Si O O Si O O O O O O O O O O Si O Si Si O O Si O O O O O O O O Si O O O O Hf Hf O O O O O O O O Hf Hf O O Hf O O O Hf O O O O Hf Hf O O O O Hf O Hf O O O Hf O Hf Hf O O O O O Hf Hf Hf O O O Hf Hf O O Hf O Hf O O O Hf O Hf O O O O Hf O Hf O Cs Sc Sc O Sc Cs O O O O O Cs O Cs Sc O", "tags": "0110111100111100010000100000110111010111101111010000110011100111100010102121122122212112121111111122221112222122121112211221221112222211211222111111111111111111", "positions_angstrom": [[9.99, 1.163, 5.547], [6.518, 1.444, 10.955], [4.026, 8.562, 13.057], [6.334, 0.602, 7.336], [10.04, 8.316, 9.515], [7.627, 5.298, 12.88], [10.059, 4.356, 10.657], [0.286, 9.274, 11.629], [8.33, 4.993, 8.039], [7.31, 4.896, 9.303], [10.409, 1.738, 9.444], [4.061, 8.493, 9.891], [8.179, 9.747, 10.929], [0.304, 2.928, 10.45], [10.016, 8.405, 7.927], [2.273, 7.023, 7.157], [2.165, 5.665, 6.259], [7.44, 6.487, 11.854], [5.89, 4.426, 8.623], [10.462, 2.546, 6.336], [2.137, 4.033, 8.328], [7.879, 7.685, 6.113], [3.527, 4.353, 12.158], [8.198, 4.75, 6.422], [9.816, 9.944, 7.426], [5.176, 10.099, 6.784], [4.969, 8.501, 7.006], [7.59, 0.715, 6.318], [5.762, 1.971, 12.322], [6.949, 6.119, 10.304], [8.616, 7.689, 7.551], [4.706, 3.208, 12.04], [0.773, 4.48, 13.504], [9.403, 8.674, 10.96], [2.608, 6.528, 8.682], [8.467, 4.159, 10.29], [9.007, 10.452, 6.101], [2.248, 3.82, 12.989], [2.98, 4.755, 10.683], [7.582, 0.529, 10.129], [2.528, 10.464, 11.949], [3.49, 7.952, 6.562], [4.633, 7.176, 12.354], [8.806, 7.392, 11.718], [8.875, 1.401, 9.758], [4.878, 0.704, 12.919], [8.546, 9.016, 5.35], [10.25, 4.774, 12.19], [6.987, 0.029, 8.702], [0.841, 7.789, 7.206], [8.214, 6.169, 5.58], [1.482, 3.083, 5.975], [4.124, 7.189, 10.823], [4.074, 9.997, 12.227], [6.249, 7.796, 6.268], [5.566, 3.624, 7.224], [2.054, 5.19, 9.449], [6.224, 7.405, 12.442], [0.933, 0.535, 9.783], [2.477, 4.132, 6.743], [10.492, 2.224, 7.918], [6.873, 2.325, 13.42], [4.753, 9.688, 10.776], [2.487, 8.984, 9.79], [4.146, 5.714, 12.888], [5.664, 2.043, 7.537], [4.088, 3.887, 6.596], [4.992, 8.235, 8.595], [1.542, 9.911, 10.763], [6.736, 4.058, 6.176], [0.472, 5.412, 9.794], [9.41, 3.754, 5.992], [2.896, 0.008, 22.511], [8.232, -0.155, 20.41], [1.483, 5.265, 22.996], [4.575, 3.739, 18.654], [1.759, 8.762, 20.824], [8.104, 1.766, 24.475], [8.106, 8.762, 24.476], [1.741, 5.273, 20.839], [0.368, 0.015, 22.71], [5.619, 3.516, 22.711], [0.046, 8.766, 24.522], [5.68, 5.37, 19.235], [9.4, 0.014, 24.103], [1.818, 3.546, 18.828], [1.728, 7.005, 18.829], [1.484, 8.764, 22.996], [4.252, 5.324, 20.651], [8.105, 5.266, 24.478], [-0.122, 3.271, 14.13], [8.181, 3.612, 20.435], [7.265, 1.723, 20.687], [9.746, 3.016, 19.416], [6.908, 5.288, 20.895], [1.983, 0.018, 18.807], [3.062, 7.051, 20.361], [5.651, 1.93, 18.486], [8.147, 7.009, 22.518], [2.854, 8.762, 24.469], [8.148, 0.01, 22.52], [0.045, 1.766, 24.524], [0.408, 8.778, 19.164], [4.271, 8.752, 20.594], [0.406, 5.323, 19.147], [5.62, 0.017, 22.71], [2.894, 3.512, 22.512], [0.366, 3.515, 22.708], [4.147, 7.015, 24.097], [9.771, 7.061, 18.899], [6.736, 8.766, 23.003], [1.482, 1.766, 22.995], [6.906, 8.731, 20.889], [5.293, 1.765, 24.524], [4.908, -0.02, 18.804], [7.183, 3.95, 18.704], [8.106, 0.166, 15.481], [4.147, 0.014, 24.096], [9.4, 3.514, 24.102], [0.778, 1.722, 18.932], [1.769, 1.77, 20.833], [0.369, 7.014, 22.71], [5.621, 7.016, 22.712], [3.159, 3.555, 20.354], [4.147, 3.514, 24.097], [5.294, 5.264, 24.525], [7.534, 1.668, 17.624], [5.75, 8.668, 19.188], [7.009, 6.956, 18.86], [6.734, 1.766, 23.002], [2.852, 1.763, 24.466], [2.854, 5.266, 24.467], [0.047, 5.264, 24.522], [9.4, 7.014, 24.102], [9.441, 5.263, 20.584], [8.389, 7.014, 20.375], [2.896, 7.01, 22.511], [7.521, 9.691, 18.629], [-0.091, 9.191, 17.261], [8.145, 3.513, 22.52], [6.735, 5.266, 23.004], [5.294, 8.767, 24.524], [3.279, 0.068, 20.347], [9.476, 8.725, 20.7], [2.413, 7.672, 16.018], [8.916, 0.074, 17.274], [6.872, 1.671, 15.624], [-0.167, 1.734, 17.124], [8.42, 3.707, 13.745], [0.434, 0.436, 14.451], [7.907, 3.489, 15.586], [5.134, 1.839, 16.612], [9.884, 0.3, 19.408], [4.498, 7.037, 18.698], [-0.301, 4.802, 17.386], [2.809, 3.635, 16.128], [1.038, 5.76, 14.363], [8.825, 6.964, 16.007], [8.962, 3.28, 17.338], [4.307, 1.857, 20.324]]}, "run_times": ["melt and quench of 2 cells with the learned potential PET-MAD, 64 runs (160 atoms): 2,066 to 4,854 s each on 4 vCPUs (AMD EPYC, Intel Xeon).", "r²SCAN relaxation, 127 runs (160 atoms): 124 to 1,353 s each on 16 vCPUs (AMD EPYC, Intel Xeon).", "HSE06 single point, 4 runs (160 atoms): 469 to 1,361 s each on 16 vCPUs (AMD EPYC, Intel Xeon)."]}